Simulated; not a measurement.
{"material": "amorphous Si₅₄B₄₆ oxide", "family": "silicate glasses and oxynitrides", "design": {"base": "B", "second": "Si", "second_percent": 54, "third": null, "third_percent": 0, "fourth": null, "fourth_percent": 0, "nitrogen": 0}, "nominal_atomic_percent": {"B": 16.61, "O": 63.9, "Si": 19.49}, "method": "One cell of this glass, which learned potentials quenched from the melt and DFT then relaxed. One cell's values scatter about the glass's. Springs kept the hot anions from pairing. So fast a quench leaves more disorder than a real glass has, and the composition may really crystallise or unmix. VASP then calculated the cells in r²SCAN+rVV10 at one k-point, without spin. A cell counts as relaxed if no force is over 0.15 eV/Å. A learned potential proposes how the ions follow a strain or a field, and directions in which it slides are pinned. That can leave one cell's modulus a fifth too high. The moduli are Voigt's averages, an upper bound. Neighbours are counted within 1.32 times the cation's usual distance to its three nearest anions, and their means are over the cations. The mean bond length averages each kind of bond's median. The formation energy is from the elements' crystals and molecules, whose runs had their own cutoff and k-meshes, with no correction. The electrons' responses are plain r²SCAN's. The spectrum is of independent electrons on a finer mesh, with the empty bands raised by HSE06's shift. Tauc's line is fitted where α is 30,000 to 200,000 per cm, and no gap is given where it ends well below the cells' lowest transitions. The index is at 633 nm, from ε∞ in a finite field, with that spectrum's dispersion.", "check_against_measurements": {"summary": "Against measurements on dense films and bulk glasses of oxides and oxynitrides, this method's mean error, and its root-mean-square error in a change, were: density 1% low and 5% (45 cases); Young's modulus 18% low and 21% (29 cases); index 1% high and 3% (34 cases); dielectric constant κ 3% low and 37% (76 cases); Tauc gap 13% low and 23% (31 cases, and 1 with no value). Over amorphous materials of all sorts, they were 1% high and 2% for 50 bond lengths, and 1% high and 13% for 53 coordination numbers. No formation energy or thermal conductivity was compared.", "properties": {"density": {"bar": "met", "least_change_taken_as_resolved": "12%"}, "Young's modulus": {"bar": "missed, with an error in a change of 21% (23% among films), against a bar of 11% and 64% for predicting no change", "least_change_taken_as_resolved": "26%"}, "refractive index": {"bar": "missed, with an error in a change of 4.1% among films, against a bar of 3.5% and 19% for predicting no change", "least_change_taken_as_resolved": "7%"}, "dielectric constant κ": {"bar": "missed, with an error in a change of 37% (45% among films), against a bar of 15% and 90% for predicting no change", "least_change_taken_as_resolved": "57%"}, "Tauc gap": {"bar": "missed, with an error in a change of 23%, against a bar of 9% and 39% for predicting no change", "least_change_taken_as_resolved": "26%"}, "mean bond length": {"bar": "missed, with an error in a change of 2.7% among films, against a bar of 2% and 22% for predicting no change", "least_change_taken_as_resolved": "4%"}, "mean coordination number": {"bar": "missed, with an error in a change of 13% (15% among films), against a bar of 10% and 69% for predicting no change", "least_change_taken_as_resolved": "17%"}}}, "atoms_in_the_cell": {"B": 16, "O": 62, "Si": 19}, "density_g_per_cm3": 1.992, "youngs_modulus_gpa": 26.318, "mean_coordination": 3.543, "mean_bond_length_angstrom": 1.52, "formation_energy_ev_per_atom": -2.795, "static_dielectric_constant": 3.437, "refractive_index": 1.445, "tauc_gap_ev": 8.3, "bulk_modulus_gpa": 18.196, "shear_modulus_gpa": 10.452, "electronic_dielectric_constant": 2.067, "hse06_gap_between_levels_at_gamma_ev": 7.476, "failures": [], "structure_from_the_learned_potential": {"cubic_cell_side_angstrom": 11.205, "positions_angstrom": {"B": [[9.066, 6.231, 1.169], [9.374, 2.985, 10.032], [5.852, 1.597, 9.775], [8.833, 1.667, 5.969], [1.751, 9.327, 9.983], [10.939, 7.036, 2.669], [5.039, 5.832, 9.23], [8.731, 10.667, 1.516], [1.097, 3.785, 6.565], [7.775, 2.392, 8.185], [10.845, 8.269, 10.343], [2.02, 10.758, 3.513], [3.384, 4.723, 10.739], [8.7, 1.853, 0.972], [8.599, 7.428, 10.25], [8.501, 5.338, 3.378]], "O": [[0.52, 3.297, 7.687], [2.281, 10.39, 9.3], [7.759, 7.478, 9.177], [2.274, 5.502, 10.537], [6.351, 9.47, 10.043], [0.163, 8.272, 3.016], [4.691, 4.498, 5.595], [4.813, 0.953, 2.497], [10.182, 6.923, 1.536], [2.465, 8.162, 10.084], [3.535, 0.044, 7.111], [6.095, 8.83, 7.516], [9.632, 10.153, 7.461], [4.589, 9.56, 5.378], [5.074, 0.914, 5.137], [8.423, 4.172, 4.053], [10.081, 1.237, 6.301], [5.199, 7.171, 9.392], [3.645, 2.76, 3.957], [0.657, 10.754, 3.459], [2.376, 3.418, 6.227], [6.256, 2.785, 3.755], [3.232, 3.533, 0.175], [6.585, 2.15, 8.784], [7.875, 2.04, 6.865], [5.282, 5.184, 8.055], [2.768, 10.407, 2.42], [7.505, 10.164, 1.145], [6.441, 0.783, 10.719], [4.863, 10.242, 0.793], [0.445, 9.386, 10.399], [6.699, 8.147, 5.028], [0.154, 7.013, 10.103], [4.518, 1.854, 9.776], [4.661, 7.037, 6.245], [2.486, 8.866, 7.145], [1.536, 7.027, 5.462], [2.634, 11.155, 4.662], [0.401, 4.665, 5.751], [10.158, 9.434, 4.998], [4.609, 5.072, 10.28], [10.831, 1.042, 8.816], [11.197, 8.146, 7.208], [0.118, 5.942, 3.406], [2.472, 5.028, 4.138], [9.211, 0.587, 0.882], [8.545, 6.527, 4.068], [8.484, 5.337, 2.015], [8.485, 6.405, 11.147], [9.508, 8.447, 10.41], [3.004, 0.952, 0.55], [8.192, 2.284, 2.147], [8.635, 2.708, 11.124], [8.525, 1.654, 4.643], [10.726, 3.215, 10.147], [0.921, 10.947, 7.032], [1.918, 2.131, 9.614], [1.842, 6.505, 8.109], [6.98, 5.79, 6.121], [8.818, 3.045, 8.779], [8.821, 7.706, 6.442], [9.439, 10.038, 2.504]], "Si": [[3.86, 0.035, 1.567], [0.445, 2.441, 9.057], [7.791, 7.014, 5.414], [9.935, 8.865, 6.499], [1.49, 7.609, 6.956], [3.171, 2.092, 10.633], [4.966, 1.851, 3.818], [5.406, 5.61, 6.501], [1.097, 5.683, 4.673], [7.856, 2.713, 3.64], [10.675, 9.665, 3.476], [6.305, 10.475, 0.087], [3.306, 3.936, 4.989], [1.713, 6.757, 9.723], [5.478, 8.433, 6.061], [3.974, 11.032, 5.565], [10.641, 0.236, 7.433], [2.293, 10.394, 7.679], [6.345, 8.253, 9.01]]}}, "structure_relaxed_by_dft": {"cubic_cell_side_angstrom": 11.23, "positions_angstrom": {"B": [[9.108, 6.245, 1.167], [9.392, 3.01, 10.041], [5.851, 1.59, 9.802], [8.848, 1.664, 5.982], [1.767, 9.345, 10.006], [10.966, 7.056, 2.684], [5.056, 5.839, 9.246], [8.737, 10.691, 1.531], [1.113, 3.791, 6.581], [7.785, 2.401, 8.203], [10.874, 8.297, 10.357], [2.011, 10.782, 3.532], [3.378, 4.724, 10.739], [8.722, 1.857, 0.972], [8.63, 7.447, 10.272], [8.522, 5.357, 3.391]], "O": [[0.536, 3.293, 7.698], [2.308, 10.407, 9.323], [7.78, 7.503, 9.204], [2.267, 5.5, 10.517], [6.355, 9.479, 10.086], [0.14, 8.301, 3.036], [4.705, 4.518, 5.601], [4.81, 0.959, 2.496], [10.235, 6.925, 1.532], [2.469, 8.168, 10.102], [3.549, 0.051, 7.129], [6.108, 8.853, 7.548], [9.666, 10.165, 7.496], [4.616, 9.588, 5.411], [5.078, 0.915, 5.138], [8.435, 4.183, 4.054], [10.09, 1.212, 6.316], [5.223, 7.18, 9.408], [3.662, 2.771, 3.964], [0.647, 10.775, 3.489], [2.392, 3.419, 6.233], [6.276, 2.776, 3.746], [3.222, 3.535, 0.16], [6.616, 2.115, 8.82], [7.894, 2.038, 6.884], [5.302, 5.193, 8.067], [2.751, 10.456, 2.423], [7.506, 10.19, 1.162], [6.412, 0.769, 10.761], [4.861, 10.249, 0.816], [0.458, 9.41, 10.421], [6.725, 8.168, 5.058], [0.152, 7.041, 10.094], [4.519, 1.876, 9.787], [4.68, 7.055, 6.265], [2.495, 8.898, 7.157], [1.556, 7.056, 5.465], [2.641, 11.153, 4.685], [0.423, 4.693, 5.782], [10.162, 9.462, 5.018], [4.603, 5.083, 10.289], [10.842, 1.052, 8.836], [0.005, 8.172, 7.21], [0.112, 5.97, 3.44], [2.479, 5.038, 4.154], [9.214, 0.582, 0.888], [8.569, 6.541, 4.092], [8.513, 5.372, 2.027], [8.521, 6.422, 11.17], [9.536, 8.472, 10.433], [3.021, 0.947, 0.534], [8.218, 2.298, 2.146], [8.673, 2.701, 11.139], [8.551, 1.671, 4.65], [10.749, 3.241, 10.146], [0.929, 10.979, 7.069], [1.911, 2.122, 9.636], [1.852, 6.527, 8.106], [6.998, 5.806, 6.136], [8.819, 3.081, 8.793], [8.849, 7.719, 6.468], [9.447, 10.074, 2.526]], "Si": [[3.858, 0.034, 1.569], [0.443, 2.445, 9.072], [7.819, 7.031, 5.438], [9.959, 8.885, 6.52], [1.503, 7.638, 6.959], [3.171, 2.094, 10.646], [4.978, 1.854, 3.819], [5.424, 5.623, 6.515], [1.108, 5.704, 4.691], [7.878, 2.72, 3.638], [10.682, 9.694, 3.496], [6.302, 10.485, 0.104], [3.322, 3.945, 4.999], [1.712, 6.768, 9.721], [5.5, 8.454, 6.087], [3.985, 11.055, 5.582], [10.665, 0.232, 7.458], [2.308, 10.424, 7.702], [6.363, 8.271, 9.041]]}}, "run_times": ["melt and quench on the learned potential PET-MAD-S 1.6, 6 runs (97 atoms): 3,060 to 8,305 s each on 4 vCPUs (AMD EPYC, Intel Xeon).", "r²SCAN+rVV10 relaxation in VASP, 6 runs (97 atoms): 259 to 759 s each on 16 vCPUs (AMD EPYC, Intel Xeon).", "r²SCAN response to a field in VASP, 4 runs (97 atoms): 766 to 1,825 s each on 16 vCPUs (AMD EPYC, Intel Xeon).", "r²SCAN response to a field in VASP (again, by damped steps, as the Born charges had missed their sum rule) (97 atoms): 1,019 s on 16 vCPUs (Intel Xeon).", "r²SCAN+rVV10 force constants in VASP, 4 runs (97 atoms): 427 to 694 s each on 16 vCPUs (AMD EPYC, Intel Xeon).", "r²SCAN+rVV10 elastic constants in VASP, 6 runs (97 atoms): 722 to 1,145 s each on 16 vCPUs (AMD EPYC, Intel Xeon).", "HSE06 levels in VASP, 4 runs (97 atoms): 102 to 140 s each on 16 vCPUs (AMD EPYC).", "r²SCAN optical spectrum in VASP, 4 runs (97 atoms): 299 to 414 s each on 16 vCPUs (AMD EPYC, Intel Xeon)."]}